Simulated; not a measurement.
{"material": "amorphous LuTaO₄ on GaN", "family": "amorphous insulators on GaN and silicon carbide", "design": {"channel": "GaN", "host": "Lu", "guest": "Ta", "share": 0.5, "nitrogen": 0}, "what": "one cell of amorphous LuTaO₄", "formula": "Lu16Ta16O64", "method": "Quenched from the melt with the learned potential PET-MAD, which also gave the vibrations, and relaxed with its cell in r²SCAN (our DFT code). The gap with vibrations is from one snapshot, so its difference from the gap at rest is noisy. A gap is at Γ. It passes over one filled level for every 20 anions, and up to as many empty ones that are spread over fewer than ten atoms. The optical permittivity is from r²SCAN in VASP.", "check_against_measurements": {"summary": "Barriers for holes were compared with 18 photoemission values from three groups, mostly of simple oxides on GaN. A change of insulator within one group's values was 0.63 eV off, against 1.03 eV for predicting no change, but among the metal oxides alone it was hardly better than predicting no change. Barriers for electrons failed the same check (1.6 eV off, no better than no change), and oxynitrides, the interface's own dipole and the other properties are unchecked.", "properties": {"barrier for holes": {"bar": "missed, with an error in a change of 0.63 eV, where 0.5 was allowed and predicting no change gives 1.03", "least_change_taken_as_resolved": "0.65 eV"}}, "failed": {"barrier for electrons": "an error in a change of 1.63 eV, against a bar of 0.50 and 1.60 for predicting no change"}}, "known_limit": "Against 12 measured cases on GaN and SiC, ten of this method's conduction edges were within about 0.8 eV, as often high as low. MgO's was about 3 eV too low, and that of an oxide of Al and Ti 1.5 eV too high. So a change in the barrier for electrons between insulators was no better than predicting none.", "caveats": ["By our own rule, a cell is partly crystallised if its cations' strongest Bragg peak is over half a perfect crystal's. Glassy ones have 0.15 to 0.4 of it, and some lie between.", "The hybrid's gaps of these glasses can miss those of real films by about 2 eV either way. Silica's is 9.9 eV against a measured 8.9 (Afanas'ev and Stesmans, 2000), and MgO's barriers on GaN are 2.3 eV for holes and 0.1 for electrons, against a measured 1.2 and 2.8 (Supardan and colleagues, 2019)."], "quench_ps": 13.8, "partly_crystallised": false, "density_g_cm3": 8.233, "optical_permittivity_zz": 3.862, "gap_ev": {"r2scan": 4.172, "hse06": 5.35, "dielectric_dependent_pbe0": 6.206, "dielectric_dependent_pbe0_with_vibrations": 6.224}, "cations": {"Lu": {"anions_around": 6.875, "median_bond_angstrom": 2.244}, "Ta": {"anions_around": 5.688, "median_bond_angstrom": 1.968}}, "largest_force_left_ev_angstrom": 0.044, "structure_from_learned_potential": {"lattice_angstrom": [[11.058, 0.0, 0.0], [0.0, 11.058, 0.0], [0.0, 0.0, 11.058]], "sites_fractional": [["Ta", 0.8211, 0.6792, 0.3083], ["Lu", 0.3035, 0.8428, 0.0824], ["O", 0.6597, 0.93, 0.5459], ["Lu", 0.777, 0.9678, 0.3938], ["O", 0.9178, 0.8183, 0.3937], ["O", 0.6865, 0.6185, 0.8809], ["O", 0.466, 0.8871, 0.3661], ["Lu", 0.0385, 0.8851, 0.2259], ["O", 0.3837, 0.7525, 0.568], ["Ta", 0.5172, 0.7411, 0.3178], ["O", 0.3602, 0.6634, 0.3423], ["O", 0.8999, 0.5099, 0.7889], ["Lu", 0.2804, 0.8697, 0.4318], ["O", 0.607, 0.3938, 0.6174], ["O", 0.7491, 0.1546, 0.6597], ["O", 0.7833, 0.9547, 0.7735], ["O", 0.5606, 0.8402, 0.7582], ["O", 0.8863, 0.9339, 0.1113], ["O", 0.5313, 0.133, 0.6135], ["O", 0.1146, 0.9692, 0.4482], ["Lu", 0.2614, 0.5948, 0.5799], ["O", 0.9465, 0.7085, 0.1991], ["Ta", 0.8258, 0.6509, 0.7736], ["O", 0.9685, 0.4631, 0.054], ["Ta", 0.277, 0.532, 0.2572], ["O", 0.3557, 0.9679, 0.6819], ["Ta", 0.3907, 0.8139, 0.7258], ["O", 0.7635, 0.3671, 0.4555], ["O", 0.9049, 0.992, 0.5478], ["O", 0.8059, 0.2814, 0.1763], ["Lu", 0.291, 0.5884, 0.888], ["Ta", 0.6962, 0.5147, 0.5095], ["Ta", 0.1445, 0.2868, 0.6581], ["Ta", 0.3931, 0.3446, 0.9997], ["O", 0.2528, 0.138, 0.3451], ["O", 0.31, 0.2587, 0.6002], ["O", 0.1864, 0.1632, 0.7748], ["Ta", 0.0929, 0.8183, 0.8603], ["O", 0.166, 0.4501, 0.701], ["O", 0.7183, 0.147, 0.4066], ["O", 0.2376, 0.4102, 0.9551], ["Lu", 0.9279, 0.0816, 0.7163], ["Lu", 0.9268, 0.4129, 0.2301], ["Ta", 0.5774, 0.062, 0.0296], ["O", 0.2237, 0.7446, 0.7557], ["O", 0.0583, 0.9085, 0.7059], ["O", 0.1034, 0.8107, 0.0386], ["Lu", 0.3889, 0.1524, 0.7543], ["O", 0.6561, 0.0589, 0.1836], ["O", 0.0411, 0.2552, 0.2559], ["O", 0.5267, 0.233, 0.0731], ["O", 0.5885, 0.5974, 0.4104], ["O", 0.0972, 0.6323, 0.8932], ["Ta", 0.6348, 0.9958, 0.6949], ["Ta", 0.0055, 0.8451, 0.5494], ["O", 0.9036, 0.7743, 0.8852], ["O", 0.1431, 0.7399, 0.5104], ["O", 0.9895, 0.2717, 0.7344], ["O", 0.0711, 0.2356, 0.5088], ["O", 0.403, 0.5786, 0.7271], ["O", 0.4936, 0.7379, 0.1528], ["Lu", 0.0354, 0.4052, 0.8882], ["Ta", 0.8285, 0.9384, 0.9546], ["Ta", 0.087, 0.1372, 0.3704], ["Ta", 0.6544, 0.2355, 0.5371], ["O", 0.3566, 0.3946, 0.193], ["O", 0.6967, 0.6032, 0.6574], ["O", 0.7774, 0.0998, 0.9732], ["O", 0.0368, 0.224, 0.9763], ["O", 0.9956, 0.9978, 0.8983], ["O", 0.278, 0.4653, 0.429], ["O", 0.1101, 0.5189, 0.255], ["O", 0.773, 0.541, 0.2319], ["O", 0.6931, 0.7944, 0.303], ["O", 0.5509, 0.0713, 0.8485], ["Lu", 0.64, 0.2373, 0.2448], ["Lu", 0.5665, 0.7304, 0.9752], ["Lu", 0.0695, 0.6215, 0.0842], ["O", 0.442, 0.9779, 0.0655], ["O", 0.1207, 0.0467, 0.1175], ["O", 0.9101, 0.7318, 0.6425], ["O", 0.3073, 0.1828, 0.9754], ["O", 0.8422, 0.594, 0.4574], ["O", 0.5337, 0.2842, 0.4036], ["O", 0.2675, 0.627, 0.106], ["Lu", 0.5569, 0.4865, 0.7853], ["Lu", 0.3499, 0.2868, 0.4144], ["O", 0.3915, 0.7591, 0.9111], ["Lu", 0.9204, 0.1416, 0.123], ["O", 0.2233, 0.8466, 0.2542], ["Ta", 0.156, 0.1009, 0.9614], ["O", 0.2211, 0.9402, 0.9039], ["O", 0.6651, 0.8903, 0.9926], ["O", 0.4583, 0.3194, 0.8406], ["O", 0.9469, 0.0486, 0.3013], ["O", 0.4639, 0.5058, 0.9716]]}, "structure_after_r2scan": {"lattice_angstrom": [[11.185, 0.002, 0.062], [0.002, 11.281, 0.298], [0.062, 0.298, 10.748]], "sites_fractional": [["Ta", 0.8218, 0.681, 0.3112], ["Lu", 0.3024, 0.8305, 0.0802], ["O", 0.6803, 0.9384, 0.538], ["Lu", 0.7552, 0.9687, 0.3502], ["O", 0.8878, 0.8244, 0.4156], ["O", 0.6694, 0.6244, 0.8871], ["O", 0.4749, 0.889, 0.3545], ["Lu", 0.0466, 0.8914, 0.2362], ["O", 0.3692, 0.7697, 0.5535], ["Ta", 0.5152, 0.7418, 0.3107], ["O", 0.3696, 0.6509, 0.3356], ["O", 0.8915, 0.508, 0.8307], ["Lu", 0.2927, 0.9204, 0.4265], ["O", 0.5987, 0.3867, 0.61], ["O", 0.7408, 0.1626, 0.659], ["O", 0.7917, 0.9597, 0.7686], ["O", 0.5545, 0.8521, 0.7541], ["O", 0.8841, 0.9355, 0.1221], ["O", 0.53, 0.1199, 0.6076], ["O", 0.0943, 0.934, 0.447], ["Lu", 0.2811, 0.5918, 0.562], ["O", 0.9668, 0.7133, 0.23], ["Ta", 0.8198, 0.6448, 0.7952], ["O", 0.9837, 0.4536, 0.0744], ["Ta", 0.2834, 0.52, 0.2552], ["O", 0.3447, 0.9716, 0.6697], ["Ta", 0.3834, 0.8194, 0.7167], ["O", 0.7482, 0.3677, 0.4332], ["O", 0.9798, 0.1134, 0.5615], ["O", 0.8038, 0.2861, 0.1686], ["Lu", 0.2896, 0.5871, 0.8855], ["Ta", 0.6967, 0.5086, 0.5116], ["Ta", 0.154, 0.3038, 0.6509], ["Ta", 0.3849, 0.3346, 0.9967], ["O", 0.236, 0.1055, 0.3907], ["O", 0.3239, 0.2658, 0.6085], ["O", 0.1792, 0.1632, 0.7674], ["Ta", 0.0941, 0.8169, 0.8609], ["O", 0.1863, 0.4607, 0.6946], ["O", 0.7128, 0.1462, 0.4011], ["O", 0.2338, 0.4049, 0.952], ["Lu", 0.9147, 0.1311, 0.7453], ["Lu", 0.9171, 0.4035, 0.253], ["Ta", 0.5701, 0.0577, 0.0274], ["O", 0.2252, 0.7506, 0.7566], ["O", 0.0424, 0.8782, 0.6969], ["O", 0.1027, 0.8082, 0.0469], ["Lu", 0.3861, 0.1478, 0.7537], ["O", 0.6644, 0.0614, 0.1806], ["O", 0.0226, 0.2434, 0.2787], ["O", 0.5203, 0.2224, 0.0703], ["O", 0.5984, 0.6085, 0.4157], ["O", 0.0964, 0.6361, 0.898], ["Ta", 0.6462, 0.9967, 0.6881], ["Ta", 0.0076, 0.8033, 0.5472], ["O", 0.8962, 0.7719, 0.8976], ["O", 0.1205, 0.6926, 0.5141], ["O", 0.9966, 0.3052, 0.7266], ["O", 0.1225, 0.2856, 0.4829], ["O", 0.4103, 0.5893, 0.7203], ["O", 0.4921, 0.7404, 0.141], ["Lu", 0.0406, 0.4049, 0.899], ["Ta", 0.8398, 0.9398, 0.9558], ["Ta", 0.0596, 0.1254, 0.4108], ["Ta", 0.6403, 0.2346, 0.5256], ["O", 0.3473, 0.3774, 0.1919], ["O", 0.7057, 0.5732, 0.6703], ["O", 0.8115, 0.1052, 0.9515], ["O", 0.0323, 0.2159, 0.9627], ["O", 0.0054, 0.9878, 0.8896], ["O", 0.3008, 0.458, 0.4279], ["O", 0.1202, 0.511, 0.2677], ["O", 0.786, 0.5555, 0.2192], ["O", 0.6905, 0.7907, 0.2823], ["O", 0.5558, 0.0732, 0.8488], ["Lu", 0.6366, 0.2396, 0.2353], ["Lu", 0.568, 0.758, 0.958], ["Lu", 0.0664, 0.6192, 0.0979], ["O", 0.4398, 0.971, 0.0656], ["O", 0.1122, 0.0469, 0.1164], ["O", 0.8926, 0.7143, 0.6504], ["O", 0.3036, 0.1732, 0.9712], ["O", 0.8473, 0.5791, 0.4567], ["O", 0.5172, 0.269, 0.3955], ["O", 0.2667, 0.6247, 0.1013], ["Lu", 0.5516, 0.4831, 0.7862], ["Lu", 0.3282, 0.2723, 0.4114], ["O", 0.3903, 0.7569, 0.9046], ["Lu", 0.9237, 0.1467, 0.1272], ["O", 0.235, 0.8586, 0.2589], ["Ta", 0.154, 0.0941, 0.9521], ["O", 0.2235, 0.9376, 0.9027], ["O", 0.6714, 0.9069, 0.995], ["O", 0.4534, 0.3135, 0.8355], ["O", 0.9368, 0.0428, 0.3133], ["O", 0.4553, 0.4894, 0.9696]]}, "run_times": ["r²SCAN and HSE06 on the channel's crystal in our DFT code (4 atoms): 11 s on 16 vCPUs (Intel Xeon).", "melt, quench and vibrations of the glass with PET-MAD, 6 runs (96 atoms): 1,146 to 2,656 s each on 4 vCPUs (AMD EPYC, Intel Xeon).", "r²SCAN relaxation of the glass in our DFT code, 6 runs (96 atoms): 163 to 670 s each on 16 vCPUs (AMD EPYC, Intel Xeon).", "levels of the glass in our DFT code, once with HSE06 and twice with dielectric-dependent PBE0, 6 runs (96 atoms): 315 to 1,113 s each on 16 vCPUs (AMD EPYC, Intel Xeon).", "melt and quench of the insulator on the channel with PET-MAD, 10 runs (279 atoms): 763 to 3,593 s each on 16 vCPUs (AMD EPYC, Intel Xeon).", "r²SCAN relaxation of the stack in our DFT code, 10 runs (369 atoms): 353 to 608 s each on 16 vCPUs (AMD EPYC, Intel Xeon)."]}